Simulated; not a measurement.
{"formula": "Li3MnO4", "space_group": "Pmn2_1", "property": "lattice thermal conductivity", "of": {"temperature_K": 300}, "method": {"name": "the phonons' Boltzmann equation with three-phonon, four-phonon and isotope scattering but none by spins, and wave-like tunnelling between branches, on forces from r²SCAN+U", "program": "The DFT code, phono3py 4.13 and FourPhonon 1.3, with our own scripts for the force constants", "known_error": "In our test of r²SCAN near 300 K on 44 crystals that are bonded in three dimensions, it lay typically 13% above single crystals' measured values and 50% above polycrystals', and one in ten was off by a factor of 2. None of those was a metal or a magnet, or held hydrogen."}, "notes": ["The conductivity is a mean over directions, for the perfect lattice as it is at 0 K, whether or not that survives to this temperature.", "The force constants were fitted to the forces in 86 randomly displaced supercells, with Born charges found by perturbation theory with PBEsol+U, on the crystal as relaxed in that, with a U of 3.9 eV on Mn.", "The forces are those of the ferromagnetic state that was calculated, at 0 K. Heat that the spins carry is left out, and so is their scattering of phonons. That scattering would lower the lattice's part, above all where the spins are disordered. In our test at 300 K, MnF₂, MnO and MnTe, and NiO and Fe₂O₃ with a U, came out at 0.7 to 1.4 times their measured conductivities, but Cr₂O₃ at 3.4 times.", "The strongest bonds set the cubic forces' share, which says little of a loosely held atom.", "The carriers' medians are weighted by the heat that each mode carries, and that of the free path needn't be the product of the other two. These medians follow whichever modes still carry the heat, so more scattering can raise them.", "Branches are counted from the lowest at each wavevector.", "The phonons' mesh has 441 wavevectors, and a listed mode's share of the heat is that of all its equivalent wavevectors together. The modes nearest Γ also stand for the longer waves that the mesh misses, so their shares, and those of the lowest frequencies, depend on the mesh.", "Tunnelling between branches is in the conductivity, and is left out of the shares of the heat and of the medians.", "The crystal is taken as perfectly ordered, and any mixing of its elements on one kind of site, as in a solid solution, would usually lower the conductivity, and greatly if their masses differ widely.", "An element's sites are numbered in the order in which the structure lists them.", "The heat capacity and the diffusivity too are the vibrations' alone.", "Wavevectors q are in the reciprocal axes of the conventional cell.", "The remaining notes are on the crystal's structure and ground state.", "In our tests on oxides, the gap in r²SCAN with a U missed measured ones by 0.5 eV on average, and was about as often too wide as too narrow.", "r²SCAN+U can choose the wrong magnetic order, or give one to a crystal that really has none."], "caution": "The crystal's structure or ground state is in some doubt; see the notes after the results.", "values": {"conductivity_W_per_m_K": 15, "conductivity_by_axis_W_per_m_K": {"a": 15, "b": 12, "c": 19}, "isotopically_pure_conductivity_W_per_m_K": 15, "conductivity_in_100_nm_grains_W_per_m_K": 10, "conductivity_by_axis_within_one_100_nm_grain_W_per_m_K": {"a": 10, "b": 7.3, "c": 13}, "frequency_below_which_heat_is_carried_in_100_nm_grains_cm-1": {"50%": 108, "90%": 282}, "percent_of_heat_by_the_lowest_three_branches_in_100_nm_grains": 62, "lattice_thermal_diffusivity_mm2_per_s": 5.3, "isochoric_heat_capacity_MJ_per_m3_K": 2.86, "heat_carriers": {"median_free_path_nm": 45, "median_speed_km_per_s": 3.3, "median_lifetime_ps": 13, "percent_of_heat_capacity_that_carries_half_the_heat": 2.0}, "frequency_below_which_heat_is_carried_cm-1": {"50%": 88, "90%": 228}, "percent_of_heat_by_frequency_cm-1": {"0 to 50": 21, "50 to 100": 37, "100 to 150": 22, "150 to 200": 6, "200 to 250": 6, "250 to 300": 3, "300 to 350": 3, "over 350": 2}, "percent_of_heat_by_branch": {"1": 28, "2": 28, "3": 18, "4": 4, "5": 3, "6": 1, "7 to 48": 18}, "modes_that_carry_the_most_heat": [{"branch": 3, "at": "q = (1/7, 1/7, 1/9)", "equivalent_wavevectors": 8, "frequency_cm-1": 88, "speed_km_per_s": 5.8, "lifetime_ps": 13, "percent_of_heat": 2.0}, {"branch": 2, "at": "q = (0, 0, 1/9)", "equivalent_wavevectors": 2, "frequency_cm-1": 27, "speed_km_per_s": 3.6, "lifetime_ps": 99, "percent_of_heat": 1.7}, {"branch": 3, "at": "q = (0, 1/7, 1/9)", "equivalent_wavevectors": 4, "frequency_cm-1": 72, "speed_km_per_s": 6.0, "lifetime_ps": 19, "percent_of_heat": 1.7}, {"branch": 1, "at": "q = (0, 1/7, 0)", "equivalent_wavevectors": 2, "frequency_cm-1": 30, "speed_km_per_s": 3.3, "lifetime_ps": 91, "percent_of_heat": 1.6}, {"branch": 3, "at": "q = (1/7, 0, 1/9)", "equivalent_wavevectors": 4, "frequency_cm-1": 68, "speed_km_per_s": 6.2, "lifetime_ps": 18, "percent_of_heat": 1.6}, {"branch": 2, "at": "q = (0, 1/7, 1/9)", "equivalent_wavevectors": 4, "frequency_cm-1": 41, "speed_km_per_s": 3.5, "lifetime_ps": 52, "percent_of_heat": 1.6}, {"branch": 3, "at": "q = (0, 1/7, 0)", "equivalent_wavevectors": 2, "frequency_cm-1": 57, "speed_km_per_s": 6.2, "lifetime_ps": 25, "percent_of_heat": 1.6}, {"branch": 1, "at": "q = (0, 0, 1/9)", "equivalent_wavevectors": 2, "frequency_cm-1": 25, "speed_km_per_s": 3.3, "lifetime_ps": 100, "percent_of_heat": 1.5}], "heat_capacity_weighted_anharmonic_linewidth_percent_of_frequency": 1.3, "cubic_forces_at_classical_thermal_displacements_percent_of_harmonic": 20, "four_phonon_percent_of_heat_carrying_phonons_scattering": 8, "tunnelling_percent_of_conductivity": 3}, "structure": {"cell": {"a": 6.254, "b": 5.373, "c": 4.915}, "sites": [["Li", "2a", 0, 0.162, 0], ["Li", "4b", 0.2476, 0.3296, 0.4992], ["Mn", "2a", 0, 0.8282, 0.4915], ["O", "2a", 0, 0.1277, 0.5982], ["O", "2a", 0, 0.8239, 0.1471], ["O", "4b", 0.223, 0.6795, 0.6006]], "relaxed_in": "r²SCAN+U (U = 1.7 eV on Mn)", "starting_structure": "a calculated one from the Materials Cloud three-dimensional crystals database, as copied in the data set Massive Atomic Diversity"}, "ground_state": {"method": "r²SCAN+U", "program": "dft", "energy_above_hull_meV_per_atom": 60, "magnetic_order": "ferromagnetic", "kind_of_order_is_decided_in_this_method": false}, "notes_on_the_results": {"notes": ["The conductivity would be 9% higher without four-phonon scattering, and 1% lower in the relaxation-time approximation.", "Our own correction for the longest sound waves, which phono3py's mesh samples poorly, gives 11% of the conductivity.", "The grains' walls are taken to scatter every phonon. The conductivity in grains includes 0.39 W/(m K) of tunnelling, which was calculated again with the walls' scattering added to the modes' widths. The values by axis within one grain include tunnelling.", "By the fitted force constants, the lowest optical mode at Γ is 133 cm⁻¹, moving the atoms mostly along a, with 48% of its kinetic energy on Mn and 44% on O (43% on O3); and the lowest mode of the waves that double the cell, at q = (0, 1/2, 0), is 79 cm⁻¹, moving the atoms mostly along a, with 46% of its kinetic energy on O (26% on O3 and 10% on O1), 42% on Mn and 12% on Li. A mode can be low because its atoms are heavy, so these shares needn't show which atom is held most loosely.", "A separate calculation of its harmonic spectrum, by frozen waves, found no imaginary mode at its own wavevectors.", "The remaining notes are on the crystal's structure and ground state.", "The magnetic order is undecided, since the lowest states are too close to rank with confidence.", "The gap depends on the order: in r²SCAN+U and on the same k-points, another state, with opposed spins and no net moment, has a gap that is 0.32 eV wider."]}, "run_times": {"this_property": ["Drawing of randomly displaced supercells: 2 s on 4 vCPUs (Intel Xeon).", "r²SCAN+U single point, 90 runs (spin-polarised): from 10 s (48 atoms, 2×2×2 k-mesh) to 31 s (80 atoms, 12 k-points) on 16 vCPUs (AMD EPYC), summing to 25 min.", "PBEsol+U single point, 5 runs (16 atoms, spin-polarised): from 6 s (36 k-points, light settings) to 19 s (240 k-points) on 4 vCPUs (Intel Xeon), summing to 49 s.", "PBEsol+U search for the lowest filling of the orbitals, 2 runs (16 atoms, 3×3×3 k-mesh, spin-polarised, light settings): 6 s each on 4 vCPUs (Intel Xeon).", "PBEsol+U relaxation (16 atoms, 72 k-points, spin-polarised, 5 steps): 9 s on 16 vCPUs (AMD EPYC).", "PBEsol+U single point with band energies (16 atoms, 240 k-points, bands at 92 k-points, spin-polarised): 20 s on 16 vCPUs (AMD EPYC).", "PBEsol+U single point with band energies, 2 runs (16 atoms, 240 k-points, spin-polarised): 19 s (bands at 7 k-points) and 20 s (bands at 11 k-points) on 4 vCPUs (Intel Xeon).", "PBEsol+U DFPT permittivity and Born charges with their ground state (16 atoms, 96 k-points, further k-points of its own for the field's response, spin-polarised): 23 s on 16 vCPUs (AMD EPYC).", "phono3py and FourPhonon, phonon Boltzmann transport with three-phonon scattering and randomly sampled four-phonon processes, after a fit of force constants to given forces (16 atoms, 441 three-phonon q-points): 4.3 min on 16 vCPUs (AMD EPYC).", "Together these used 8.1 vCPU-hours."]}}